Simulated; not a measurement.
{"formula": "La2Pd3GaSi4", "space_group": "P-4m2", "property": "Bader charges", "method": {"name": "r²SCAN, with Bader's analysis of the density", "program": "our DFT code", "known_error": "In our tests on over 100 crystals, our DFT code's and VASP's mean charges of an element differed by 0.01 e in the median, and by about 0.3 e at most, in perchlorates, where our DFT code's match a calculation with all the electrons."}, "notes": ["Sites are numbered by element in the order of the structure's list, and are given only where an element's atoms differ by 0.05 e or more.", "A Bader charge is not an oxidation state: in a salt it's usually smaller, and in an alloy it also counts how the atoms share the space.", "Our own script averages the atoms' charges, and gives any maximum of the density on a bond between two like atoms of a non-metal or metalloid to those atoms.", "Electrons between the atoms, as in an electride, count as an atom's unless the density has a maximum there."], "values": {"mean_charges_e": {"La": 1.55, "Pd": -1.08, "Ga": 0.04, "Si": 0.03}, "charges_of_unlike_sites_e": {"Pd1": -0.83, "Pd2": -1.21, "Si1": 0.31, "Si2": 0.32, "Si3": -0.26}, "mean_basin_volumes_Å3": {"La": 20.9, "Pd": 20.4, "Ga": 16.4, "Si": 16.3}}, "structure": {"cell": {"a": 4.262, "c": 10.162}, "sites": [["La", "2g", 0, 0.5, 0.2546], ["Pd", "1a", 0, 0, 0], ["Pd", "2g", 0, 0.5, 0.6185], ["Ga", "1b", 0.5, 0.5, 0], ["Si", "1c", 0.5, 0.5, 0.5], ["Si", "1d", 0, 0, 0.5], ["Si", "2g", 0, 0.5, 0.8613]], "relaxed_in": "r²SCAN", "starting_structure": "a calculated one from the Alexandria database"}, "ground_state": {"method": "r²SCAN", "program": "our DFT code", "energy_above_hull_meV_per_atom": 15, "magnetic_order": "none"}, "run_times": {"this_property": ["Our DFT code, r²SCAN single point with Bader charges (10 atoms, 486 k-points): 35 s on 4 vCPUs (AMD EPYC)."]}}